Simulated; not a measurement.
{"formula": "ZnGa3Sn", "space_group": "P2_1/m", "property": "relaxed structure and formation energy", "method": {"name": "r²SCAN", "program": "dft", "known_error": "On alloys and other crystals with few anions or none in our tests, it missed measured formation enthalpies by 0.05 eV per atom and volumes by 1.5% on average. Its competing phases and elements may have used any of our builds. Put on one zero, their energies agreed within 0.13 meV per atom in nine of ten, but about one magnetic run in fifty ended in another state."}, "notes": ["The values with spin–orbit coupling rest on a further run, with no atom moved. All the others leave it out.", "The hull is built from a list of measured and predicted phases of these elements, in the same method. Most of those were relaxed by a learned potential and then loosely by DFT, which in a few left the potential's cell as it was.", "The states at the Fermi level are averaged over about 0.1 eV.", "A label such as Ga1 counts that element's sites, in the structure's order.", "The formation energy is relative to hcp Zn, α-Ga and grey Sn.", "Our list of phases has no other structure of this formula, so none was compared.", "r²SCAN puts grey tin, the reference for Sn, about 0.1 eV per atom too far below white tin, the metal (against the real difference in Mehl et al., arXiv:2010.07168). So a metal's formation energy can be about 0.1 eV too high for each Sn atom, as our fit to measured intermetallics also finds, with a wide scatter. That changes its energy above the hull only where elemental Sn is a competing phase."], "caution": "Some of these results are doubtful; see the notes after them.", "structure": {"cell": {"a": 6.653, "b": 5.373, "c": 6.428, "beta": 119.72}, "sites": [["Zn", "2a", 0, 0, 0], ["Ga", "2e", 0.2455, 0.25, 0.4516], ["Ga", "2e", 0.2982, 0.25, 0.9072], ["Ga", "2e", 0.6839, 0.25, 0.6409], ["Sn", "2e", 0.7614, 0.25, 0.258]], "relaxed_in": "r²SCAN", "before_relaxation": {"source": "a calculated one from the Alexandria database", "space_group": "P2_1/m", "cell": {"a": 6.54, "b": 5.048, "c": 6.642, "beta": 110.93}, "sites": [["Zn", "2a", 0, 0, 0], ["Ga", "2e", 0.2508, 0.25, 0.4052], ["Ga", "2e", 0.3565, 0.25, 0.9509], ["Ga", "2e", 0.6415, 0.25, 0.7248], ["Sn", "2e", 0.7836, 0.25, 0.3301]]}}, "values": {"formation_energy_eV_per_atom": 0.103, "energy_above_hull_meV_per_atom": 103, "cohesive_energy_eV_per_atom": 2.55, "band_gap_eV": 0.0, "states_at_fermi_level_per_eV_per_atom": 0.33, "unenhanced_sommerfeld_coefficient_mJ_per_K2_per_mol_of_atoms": 0.79, "density_g_per_cm3": 6.55, "volume_Å3_per_atom": 19.95, "magnetic_order": "none", "formation_energy_with_spin_orbit_eV_per_atom": 0.103, "band_gap_with_spin_orbit_eV": 0.0, "states_at_fermi_level_with_spin_orbit_per_eV_per_atom": 0.33, "dimensions_of_bonding": 3, "is_polar": false, "nearest_neighbours_Å": {"Ga–Ga": 2.54, "Zn–Ga": 2.6, "Ga–Sn": 2.75}, "neighbours": {"Zn": "6 Ga (2 at 2.60, 2 at 2.70 and 2 at 2.86 Å), 2 Zn at 2.69 Å and 2 Sn at 3.11 Å", "Ga1": "4 Ga (1 at 2.54, 1 at 2.77 and 2 at 2.84 Å), 3 Sn (1 at 2.82 and 2 at 3.28 Å) and 2 Zn at 2.86 Å", "Ga2": "2 Zn at 2.70 Å, 1 Ga at 2.77 Å and 3 Sn (1 at 2.77 and 2 at 2.84 Å)", "Ga3": "3 Ga (1 at 2.54 and 2 at 2.84 Å), 2 Zn at 2.60 Å and 1 Sn at 2.75 Å", "Sn": "7 Ga (5 at 2.75 to 2.84 and 2 at 3.28 Å) and 2 Zn at 3.11 Å"}, "lowest_mixture_of_other_formulas": [{"formula": "Ga", "share_of_atoms": 0.6}, {"formula": "Sn", "share_of_atoms": 0.2}, {"formula": "Zn", "share_of_atoms": 0.2}], "energy_above_that_mixture_meV_per_atom": 103}, "notes_on_the_results": {"notes": ["DFT reaches this structure both by itself and after a learned potential has taken the relaxation's first steps. No distortion of lower symmetry was looked for, except any that an order of spins or orbitals brings, so the crystal may be unstable against one.", "The crystal's relaxation moved far from the starting structure.", "No moments survive from a start with parallel spins."]}, "run_times": {"relaxation_and_ground_state": ["The learned potential PET-MAD, first guess at the structure, which DFT may not use (10 atoms): 13 s on 4 vCPUs (AMD EPYC).", "r²SCAN single point, 3 runs (10 atoms): from 12 s (160 k-points, light settings) to 15 s (48 k-points, spin-polarised) on 4 vCPUs (AMD EPYC), summing to 40 s.", "r²SCAN single point, 2 runs (10 atoms): 7 s (160 k-points, spin-polarised, light settings) and 11 s (504 k-points) on 16 vCPUs (AMD EPYC).", "r²SCAN relaxation, 6 runs (10 atoms): from 10 s (72 k-points, 2 steps) to 30 s (200 k-points, 15 steps) on 16 vCPUs (AMD EPYC), summing to 1.9 min.", "r²SCAN single point with band energies (10 atoms, 240 k-points, bands at 336 k-points): 14 s on 16 vCPUs (AMD EPYC).", "r²SCAN single point with density of states (10 atoms, 90 k-points, 720-point k-mesh for the density of states): 18 s on 16 vCPUs (AMD EPYC).", "r²SCAN+SOC single point with density of states (10 atoms, 90 k-points, 720-point k-mesh for the density of states): 34 s on 16 vCPUs (AMD EPYC).", "Together these used 57 vCPU-minutes."]}}